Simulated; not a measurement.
{"material": "P4/nmm BiOCl(001) on Fm-3m TiN(100)", "what": "A dielectric film's permittivity, and the inverse capacitance of its ideal interface, calculated in r²SCAN+rVV10", "check_against_measurements": "The interface capacitance from this method failed its check against measurements, so it is only an ideal, abrupt interface's and shouldn't be taken for a real device's. On six measured capacitors it did worse than guessing, being about 60 m²/F too low for two of amorphous Al₂O₃, for which sapphire stood in, and from 7 too low to 9 too high for the others. The permittivities were far better than guessing, but also missed the bars that were set beforehand: the static one through a few crystals with soft modes, and the electronic one narrowly.", "cell": {"method": "Both lattices are from r²SCAN+rVV10 in VASP, and the electrode is strained to fit the film. This is the pair's smallest fit, whose faces needn't be those that would grow. The learned potential PET-MAD, with D3's dispersion, relaxed 32 placings and chose the endings and how the two lie. r²SCAN+rVV10 in our DFT code then relaxed the stack to 0.01 eV/Å, within any symmetry that it nearly had, and with the electrode's last 3 Å held where that potential left it. The DFT runs have no spin. It wasn't searched for unstable modes, and nothing tests whether the two would react.", "film": {"bulk_lattice_lengths_A": [3.893, 3.893, 7.352], "atoms": 150, "thickness_between_outer_atoms_A": 34.8, "plane_at_the_interface_before_relaxing": "5 Cl"}, "electrode": {"bulk_lattice_lengths_A": [4.233, 4.233, 4.233], "atoms": 80, "thickness_between_outer_atoms_A": 8.4, "plane_at_the_interface_before_relaxing": "8 Ti and 8 N", "strain_in_the_plane": "+2.8% and +2.8%"}, "shortest_distance_across": "2.83 Å, from the electrode's Ti to the film's Cl"}, "with_frozen_ions": {"method": "r²SCAN+rVV10, with electrons and then holes drawn in by a charged sheet over the film. The ions are frozen.", "program": "our DFT code", "no_value": "The gate changed the filling of the film's own levels by more than our limit, which is 2% of the added carriers, with both electrons and holes. That says nothing of a real stack's leakage, since this functional's gaps are too narrow and the levels may belong to the film's cut faces."}, "bulk_crystal": {"method": "The dielectric response of the film's bulk crystal in r²SCAN+rVV10, along the film's normal, at 0 K and in a fixed cell", "program": "our DFT code", "known_error": "Against measurements, the electronic value was 5% too high on average (41 crystals). The static one was a median of 5% off (43), but up to 60% too high where a mode is soft, and over three times too high in rutile.", "pressure_at_this_lattice_GPa": -0.1, "static_permittivity": 11.8, "electronic_permittivity": 4.77}, "structure": {"about": "As relaxed above. The first 150 atoms are the film's.", "cell_in_the_plane_A": [[3.893, 7.786], [-7.786, 3.893]], "symbols": "Cl Bi O O Bi Cl Cl Bi O O Bi Cl Cl Bi O O Bi Cl Cl Bi O O Bi Cl Cl Bi O O Bi Cl Cl Bi O O Bi Cl Cl Bi O O Bi Cl Cl Bi O O Bi Cl Cl Bi O O Bi Cl Cl Bi O O Bi Cl Cl Bi O O Bi Cl Cl Bi O O Bi Cl Cl Bi O O Bi Cl Cl Bi O O Bi Cl Cl Bi O O Bi Cl Cl Bi O O Bi Cl Cl Bi O O Bi Cl Cl Bi O O Bi Cl Cl Bi O O Bi Cl Cl Bi O O Bi Cl Cl Bi O O Bi Cl Cl Bi O O Bi Cl Cl Bi O O Bi Cl Cl Bi O O Bi Cl Cl Bi O O Bi Cl Ti N Ti N Ti N Ti N Ti N Ti N Ti N Ti N Ti N Ti N Ti N Ti N Ti N Ti N Ti N Ti N Ti N Ti N Ti N Ti N Ti N Ti N Ti N Ti N Ti N Ti N Ti N Ti N Ti N Ti N Ti N Ti N Ti N Ti N Ti N Ti N Ti N Ti N Ti N Ti N", "positions_A": "-1.96 3.89 51.84; -3.90 5.84 50.48; -3.90 3.89 49.23; -1.96 5.84 49.23; -1.96 3.89 47.98; -3.90 5.84 46.64; -1.96 3.89 44.45; -3.90 5.84 43.12; -3.90 3.89 41.87; -1.96 5.84 41.87; -1.96 3.89 40.62; -3.90 5.84 39.28; -1.96 3.89 37.09; -3.90 5.84 35.77; -3.90 3.89 34.51; -1.96 5.84 34.51; -1.96 3.89 33.27; -3.90 5.84 31.92; -1.96 3.89 29.73; -3.90 5.84 28.42; -3.90 3.89 27.16; -1.96 5.83 27.16; -1.96 3.89 25.93; -3.90 5.84 24.56; -1.97 3.89 22.36; -3.90 5.84 21.08; -3.91 3.87 19.81; -1.94 5.83 19.81; -1.96 3.88 18.60; -3.90 5.84 17.27; -1.96 7.78 51.84; -3.90 9.73 50.48; -3.90 7.78 49.23; -1.96 9.73 49.23; -1.96 7.78 47.98; -3.90 9.73 46.64; -1.96 7.78 44.45; -3.90 9.73 43.12; -3.90 7.78 41.87; -1.96 9.73 41.87; -1.96 7.78 40.62; -3.90 9.73 39.28; -1.96 7.78 37.09; -3.90 9.73 35.77; -3.90 7.78 34.51; -1.96 9.73 34.51; -1.96 7.78 33.27; -3.90 9.73 31.92; -1.96 7.78 29.73; -3.90 9.73 28.42; -3.90 7.78 27.16; -1.96 9.73 27.16; -1.96 7.78 25.93; -3.90 9.73 24.55; -1.96 7.77 22.36; -3.91 9.73 21.08; -3.90 7.80 19.81; -1.96 9.73 19.79; -1.95 7.78 18.60; -3.87 9.90 17.09; -5.85 3.89 51.84; -0.01 1.94 50.48; -0.01 0.00 49.23; -5.85 5.84 49.23; -5.85 3.89 47.98; -0.01 1.94 46.64; -5.85 3.89 44.45; -0.01 1.94 43.12; -0.01 0.00 41.87; -5.85 5.84 41.87; -5.85 3.89 40.62; -0.01 1.94 39.28; -5.85 3.89 37.09; -0.01 1.94 35.77; -0.01 0.00 34.51; -5.85 5.84 34.51; -5.85 3.89 33.27; -0.01 1.94 31.92; -5.85 3.89 29.73; -0.01 1.94 28.42; -0.01 0.00 27.16; -5.85 5.84 27.16; -5.85 3.89 25.93; -0.01 1.94 24.55; -5.84 3.90 22.36; -0.01 1.94 21.08; -7.79 3.90 19.81; -5.87 5.84 19.81; -5.86 3.89 18.60; -0.18 1.97 17.09; 1.93 3.89 51.84; -0.01 5.84 50.48; -0.01 3.89 49.23; 1.93 5.84 49.23; 1.93 3.89 47.98; -0.01 5.84 46.64; 1.93 3.89 44.45; -0.01 5.84 43.12; -0.01 3.89 41.87; 1.93 5.84 41.87; 1.93 3.89 40.62; -0.01 5.84 39.28; 1.93 3.89 37.09; -0.01 5.84 35.77; -0.01 3.89 34.51; 1.93 5.84 34.51; 1.93 3.89 33.27; -0.01 5.84 31.92; 1.94 3.89 29.73; -0.01 5.84 28.42; -0.01 3.89 27.16; 1.94 5.84 27.16; 1.94 3.89 25.93; -0.01 5.83 24.55; 1.95 3.88 22.36; -0.01 5.84 21.08; -0.01 3.89 19.79; 1.95 5.83 19.81; -5.85 7.79 18.60; 0.16 5.80 17.09; 1.93 7.78 51.84; -0.01 9.73 50.48; -0.01 7.78 49.23; -1.96 1.94 49.23; 1.93 7.78 47.98; -0.01 9.73 46.64; 1.93 7.78 44.45; -0.01 9.73 43.12; -0.01 7.78 41.87; -1.96 1.94 41.87; 1.93 7.78 40.62; -0.01 9.73 39.28; 1.93 7.78 37.09; -0.01 9.73 35.77; -0.01 7.78 34.51; -1.96 1.94 34.51; 1.93 7.78 33.27; -0.01 9.73 31.92; 1.93 7.78 29.73; -0.01 9.73 28.42; -0.01 7.78 27.16; -1.96 1.94 27.16; 1.93 7.78 25.93; -0.01 9.73 24.55; 1.93 7.78 22.37; -3.90 1.94 21.08; -0.01 7.77 19.81; -1.97 1.94 19.81; 1.93 7.78 18.57; -0.04 9.56 17.09; -0.01 8.75 6.16; 1.93 7.78 6.00; 1.93 7.78 8.13; -0.01 8.75 8.11; -0.01 8.77 10.21; 1.93 7.78 10.23; 1.93 7.78 12.35; -0.01 8.76 12.32; -0.02 8.87 14.35; 1.93 7.78 14.43; -1.96 4.86 6.16; -0.01 3.89 6.00; -0.01 3.89 8.13; -1.96 4.86 8.11; -1.97 4.85 10.20; -0.01 3.89 10.21; -0.01 3.89 12.29; -1.96 4.86 12.29; -2.02 4.85 14.25; -0.01 3.89 14.38; 0.96 5.84 6.16; -4.88 8.75 6.00; -4.88 8.75 8.13; 0.96 5.84 8.11; 0.94 5.83 10.21; -4.88 8.75 10.21; -4.92 8.83 12.30; 0.95 5.84 12.32; 0.85 5.83 14.35; -4.87 8.71 14.38; -3.90 10.70 6.16; -1.96 9.73 6.00; -1.96 9.73 8.13; -3.90 10.70 8.11; -3.90 10.68 10.21; -1.96 9.73 10.21; -1.96 9.73 12.29; -3.91 10.69 12.32; -3.90 10.59 14.35; -1.96 9.73 14.38; -0.98 1.94 6.16; -6.82 4.86 6.00; -6.82 4.86 8.13; -0.98 1.94 8.11; -0.97 1.94 10.21; -6.82 4.86 10.21; -6.90 4.82 12.30; -0.98 1.94 12.32; -0.87 1.95 14.35; -6.78 4.87 14.38; -5.85 6.81 6.16; -3.90 5.84 6.00; -3.90 5.84 8.13; -5.85 6.81 8.11; -5.84 6.82 10.20; -3.90 5.84 10.18; -3.90 5.84 12.24; -5.85 6.81 12.29; -5.79 6.82 14.25; -3.90 5.84 14.32; -2.93 7.78 6.16; -0.98 6.81 6.00; -0.98 6.81 8.13; -2.93 7.78 8.11; -2.92 7.77 10.20; -0.99 6.81 10.21; -0.91 6.85 12.30; -2.93 7.78 12.29; -2.92 7.72 14.25; -1.02 6.80 14.38; -4.88 3.89 6.16; -2.93 2.92 6.00; -2.93 2.92 8.13; -4.88 3.89 8.11; -4.89 3.90 10.20; -2.93 2.92 10.21; -2.89 2.84 12.30; -4.88 3.89 12.29; -4.89 3.95 14.25; -2.94 2.96 14.38"}, "run_times": ["structure search with the learned potential PET-MAD and D3 (230 atoms): 666 s on 16 vCPUs (AMD EPYC).", "r²SCAN+rVV10 relaxation of the stack in our DFT code (230 atoms): 598 s on 16 vCPUs (AMD EPYC).", "r²SCAN+rVV10 gating of the stack with frozen ions in our DFT code, 2 runs (230 atoms): 701 to 799 s each on 16 vCPUs (AMD EPYC).", "r²SCAN+rVV10 dielectric response of the bulk crystal in our DFT code (6 atoms): 39 s on 16 vCPUs (AMD EPYC)."]}